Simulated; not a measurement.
{"formula": "GeAsSe", "space_group": "Pnna", "property": "a dopant's or impurity's charge states, levels and formation energy", "of": {"defect": "H on Se's site"}, "series": ["Guests on Se's site in GeAsSe (Pnna)", "H on Se's site in different crystals"], "results": {"r²SCAN+rVV10": {"method": {"name": "r²SCAN+rVV10 supercell at one k-point, searched from several starting structures in PBEsol, corrected for its size, and set against HSE06's band edges, with the energies of the states that are stable or nearly so from a larger supercell of 96 atoms", "program": "VASP 6.6.1 for the supercells and the alignment of the band edges, and our DFT code for the host's permittivities, gap in HSE06 and competing phases, with our own scripts for the search, the relaxations and the size correction", "known_error": "As it's run here, 16 levels of single donors were 0.12 eV from measured ones on average, or 39% of their mean depth. It gave no value for 4 more, which may be the harder ones. The tests of the method as it's run here weren't blind: the calculation, and our rules for which values count, were refined after results on those cases had been seen, though nothing was fitted to them. With earlier builds and no larger supercell, a blind test missed our pass mark on 20 donors, whose depths were 0.15 eV from measured ones on average (75% of the mean depth). Formation energies were checked only for 8 interstitial 3d metals in Si, and were 0.43 eV (16%) from measured ones on average, and mostly too low.", "formation_energies": "They are VASP's, all raised by 0.01 eV, which is our DFT code's difference from it on single points at a charge of 0, each with its own elements. That is because VASP's PAW files here are lighter."}, "values": {"host_band_gap_in_HSE06_eV": 2.27, "stable_charges": [1, 0, -1], "transition_levels": [{"charges": "+1/0", "above_valence_band_eV": 0.97, "below_conduction_band_eV": 1.3}, {"charges": "0/-1", "above_valence_band_eV": 1.26, "below_conduction_band_eV": 1.01}], "formation_energy_with_fermi_level_at_valence_band_top_eV": {"+1": 1.27, "0": 2.24, "-1": 3.5}, "formation_energy_with_fermi_level_in_mid_gap_eV": 2.24, "growth_for_these_energies": {"favours_the_defect": "most", "chemical_potentials_from_elements_at_0_K_eV": {"H": -0.71, "Se": -0.5}, "in_equilibrium_with": ["H₂ gas at 1000 K and 1 bar", "solid GeAs from the Materials Project"]}, "unpaired_electrons": {"+1": 0, "0": 1, "-1": 0}}, "bader_charges": {"method": "Bader's partition of r²SCAN+rVV10's density in our DFT code, on VASP's structures and spins, in units of e. They are usually much smaller than formal charges.", "by_the_cell's_charge": {"+1": {"guest": -0.29, "atom_that_it_replaces": -0.55, "nearest_neighbours": [{"element": "Ge", "count": 1, "mean_charge": 0.81, "in_the_perfect_crystal": 0.72}]}, "0": {"guest": -0.28, "atom_that_it_replaces": -0.55, "nearest_neighbours": [{"element": "Ge", "count": 1, "mean_charge": 0.69, "in_the_perfect_crystal": 0.69}]}, "−1": {"guest": -0.3, "atom_that_it_replaces": -0.55, "nearest_neighbours": [{"element": "Ge", "count": 1, "mean_charge": 0.74, "in_the_perfect_crystal": 0.69}]}}}, "second_code": {"method": "Our DFT code repeated the stable states in r²SCAN+rVV10 as single points on VASP's structures and spins, with its own PAW files and its own energies of the elements. It then searched each for a lower electronic state, with the spin free and the atoms held. The structures, the band edges, any change in a larger supercell and any hydrogen-like estimate are taken from the first calculation, so those aren't checked.", "levels_above_valence_band": {"(+1/0)": {"VASP_eV": 0.97, "dft_eV": 0.98, "difference_as_percent_of_the_gap": 0.4}, "(0/−1)": {"VASP_eV": 1.26, "dft_eV": 1.26, "difference_as_percent_of_the_gap": 0.0}}, "formation_energy_from_the_elements_in_mid_gap": {"VASP_eV": 2.02, "dft_eV": 2.03, "difference_as_percent": 0.5}, "search_by_charge": {"+1": "It found no state more than 0.05 eV lower.", "0": "It found no state more than 0.05 eV lower.", "−1": "It found no state more than 0.05 eV lower."}}, "g0w0": {"method": "Our DFT code ran G₀W₀ from r²SCAN, without spin–orbit coupling, on the host's own cell, with a k-mesh of 3×2×2, and on the defect's closed shells, with the supercell's 48 sites and one k-point. A closed shell's quasiparticle gives the level with the atoms held, and our own code corrects that for the cell's size, taking its charge as a point. VASP's energy of the relaxation that follows is added where an electron leaves, and subtracted where one arrives. A level that takes several electrons at once is the mean of its steps. These levels weren't converged in the cell's size or checked against measurements, and a d or f level can depend strongly on the functional from which G₀W₀ starts.", "host's_gap_eV": 2.42, "levels": {"(+1/0)": {"r²SCAN+rVV10's_level_as_percent_of_HSE06's_gap": 43, "G₀W₀'s_level_above_its_valence_band_eV": 1.12, "as_percent_of_its_gap": 46, "steps": [{"from_charge": 1, "to_charge": 0, "G₀W₀'s_level_with_the_atoms_held_eV": 1.85, "r²SCAN+rVV10's_relaxation_energy_eV": 0.72, "change_in_a_larger_supercell_eV": -0.01}]}, "(0/−1)": {"r²SCAN+rVV10's_level_as_percent_of_HSE06's_gap": 56, "G₀W₀'s_level_above_its_valence_band_eV": 1.37, "as_percent_of_its_gap": 56, "steps": [{"from_charge": -1, "to_charge": 0, "G₀W₀'s_level_with_the_atoms_held_eV": 1.07, "r²SCAN+rVV10's_relaxation_energy_eV": 0.25, "change_in_a_larger_supercell_eV": 0.05}]}}}}, "HSE06": {"method": {"name": "HSE06 supercell at one k-point, with the atoms relaxed from where r²SCAN+rVV10 left them after a search in PBEsol, and corrected for its size, with r²SCAN+rVV10's changes of energy in a larger supercell of 96 atoms", "program": "Our DFT code, after the semilocal runs in VASP 6.6.1, with our own scripts for the search, the relaxations and the size correction", "known_error": "As it's run here, 19 levels of single donors were 0.10 eV from measured ones on average, or 32% of their mean depth. It gave no value for 1 more, which may be the harder ones. The tests of the method as it's run here weren't blind: the calculation, and our rules for which values count, were refined after results on those cases had been seen, though nothing was fitted to them. With an earlier build of VASP, no larger supercell and the atoms held, a blind test missed our pass mark on 20 donors, whose depths were 0.13 eV from measured ones on average (59% of the mean depth)."}, "values": {"host_band_gap_eV": 2.29, "stable_charges": [1, 0, -1], "transition_levels": [{"charges": "+1/0", "above_valence_band_eV": 1.09, "below_conduction_band_eV": 1.2}, {"charges": "0/-1", "above_valence_band_eV": 1.29, "below_conduction_band_eV": 1.0}], "capture_of_a_carrier": {"charge_before": 1, "captures": "electron", "zero_phonon_line_eV": 1.2, "relaxation_energy_eV": 0.73, "mean_phonon_energy_meV": null, "huang_rhys_factor": null, "classical_barrier_to_nonradiative_capture_eV": null, "emission_peak_if_radiative_eV": 0.47, "emission_width_at_300_K_eV": null}}}, "DD-RSH-CAM": {"method": {"name": "DD-RSH-CAM supercell at one k-point, with the atoms relaxed from where r²SCAN+rVV10 left them after a search in PBEsol, and corrected for its size, with r²SCAN+rVV10's changes of energy in a larger supercell of 96 atoms", "program": "Our DFT code, after the semilocal runs in VASP 6.6.1, with our own scripts for the search, the relaxations and the size correction", "known_error": "As it's run here, 20 levels of single donors were 0.15 eV from measured ones on average, or 50% of their mean depth, and mostly too deep. The tests of the method as it's run here weren't blind: the calculation, and our rules for which values count, were refined after results on those cases had been seen, though nothing was fitted to them. With an earlier build of VASP, no larger supercell and the atoms held, a blind test missed our pass mark on 17 donors, whose depths were 0.19 eV from measured ones on average (79% of the mean depth)."}, "values": {"host_band_gap_eV": 2.46, "stable_charges": [1, 0, -1], "transition_levels": [{"charges": "+1/0", "above_valence_band_eV": 1.17, "below_conduction_band_eV": 1.29}, {"charges": "0/-1", "above_valence_band_eV": 1.38, "below_conduction_band_eV": 1.08}], "capture_of_a_carrier": {"charge_before": 1, "captures": "electron", "zero_phonon_line_eV": 1.29, "relaxation_energy_eV": 0.73, "mean_phonon_energy_meV": null, "huang_rhys_factor": null, "classical_barrier_to_nonradiative_capture_eV": null, "emission_peak_if_radiative_eV": 0.56, "emission_width_at_300_K_eV": null}}}}, "formation_energy_from_the_elements_in_mid_gap": {"about": "The guest comes from its element at 0 K, and any atom that it replaces returns to its own, so no compound limits their chemical potentials. The Fermi level is in the middle of HSE06's gap, and each method has its own lowest charge there. The elements have r²SCAN's structures and magnetic orders in each method, but for weak moments and moves worth under 0.05 eV, and any change that r²SCAN found in a larger supercell is added in each. Unless it's noted otherwise, the r²SCAN and rev-vdW-DF2 values are VASP's, shifted by our DFT code's difference from it on single points in r²SCAN. The HSE06 value comes from the same code and supercells as its levels, with no dispersion forces. The rev-vdW-DF2 value comes from single points in VASP on r²SCAN's structures and spins, at each charge within 0.5 eV of the lowest in r²SCAN. HSE06's and rev-vdW-DF2's formation energies haven't been checked against measurements. The charge in mid-gap is 0 in r²SCAN+rVV10, 0 in HSE06, +1 in rev-vdW-DF2.", "r²SCAN+rVV10": {"program": "VASP, shifted towards our DFT code", "charge": 0, "energy_eV": 2.03}, "HSE06": {"program": "our DFT code", "charge": 0, "energy_eV": 1.93, "by_charge_with_fermi_level_at_valence_band_top_eV": {"+1": 0.84, "0": 1.93, "−1": 3.22}}, "rev-vdW-DF2": {"program": "VASP, shifted towards our DFT code", "charge": 1, "energy_eV": 1.88}, "agreement": {"on_the_sign": "they agree", "spread_eV": 0.15, "spread_as_percent_of_the_mean_size": 8}}, "explaining_quantities": {"about": "These are for the first supercell, and the charges that came out stable, except those whose energy is only an estimate. Each functional relaxes from the last one's structure, and stops once it's predicted to gain under 8 meV more (16 in r²SCAN, after its first step), so distances may be a few hundredths of an Å off its own minimum, or still the last one's. One k-point can split bonds that should be equal, by as much as 6% for a soft centre in a narrow gap, and so a splitting of that size doesn't show a real distortion. A guest's move off its site may be false too. Orbitals are Kohn–Sham ones at the supercell's one k-point, which misses the band edges, and count from that functional's own valence-band top with no correction for the cell's charge, so they aren't transition levels. The nearest atoms needn't all be bonded.", "host_band_edges_on_r²SCAN+rVV10's_structure_with_the_mean_potentials_aligned": {"r²SCAN+rVV10": {"valence_band_top_eV": 0.0, "conduction_band_bottom_eV": 1.8}, "HSE06": {"valence_band_top_eV": -0.23, "conduction_band_bottom_eV": 2.04}}, "host_static_permittivity_in_r²SCAN_principal_values": [7.4, 12.0, 12.9], "r²SCAN+rVV10": {"moments_and_shares": "within VASP's atomic spheres", "nearest_atoms_of_the_replaced_atom_Å": {"Ge": [2.36, 2.39]}, "by_charge": {"+1": {"nearest_atoms_Å": {"Ge": [1.55], "Se": [3.19]}, "guest_off_its_site_Å": 0.85, "largest_move_of_a_host_atom_Å": 0.94, "the_cell's_moment_μB": 0, "highest_filled_orbital": {"eV": -0.08, "percent_on_the_guest": 0}, "lowest_empty_orbital": {"eV": 1.49, "percent_on_the_guest": 0}}, "0": {"nearest_atoms_Å": {"Ge": [1.65, 2.04]}, "guest_off_its_site_Å": 0.83, "largest_move_of_a_host_atom_Å": 0.12, "the_cell's_moment_μB": 1, "moment_on_the_guest_μB": 0.0, "highest_filled_orbital": {"eV": 0.49, "percent_on_the_guest": 2}, "lowest_empty_orbital": {"eV": 1.03, "percent_on_the_guest": 1}}, "-1": {"nearest_atoms_Å": {"Ge": [1.56, 2.37]}, "guest_off_its_site_Å": 0.9, "largest_move_of_a_host_atom_Å": 0.48, "the_cell's_moment_μB": 0, "highest_filled_orbital": {"eV": 0.75, "percent_on_the_guest": 1}, "lowest_empty_orbital": {"eV": 2.0, "percent_on_the_guest": 0}}}}, "HSE06": {"moments_and_shares": "Hirshfeld's and Voronoi's, in our DFT code", "nearest_atoms_of_the_replaced_atom_Å": {"Ge": [2.36, 2.38]}, "by_charge": {"+1": {"nearest_atoms_Å": {"Ge": [1.53], "Se": [3.17]}, "guest_off_its_site_Å": 0.85, "largest_move_of_a_host_atom_Å": 0.95, "the_cell's_moment_μB": 0, "highest_filled_orbital": {"eV": -0.1, "percent_on_the_guest": 0}, "lowest_empty_orbital": {"eV": 1.99, "percent_on_the_guest": 2}}, "0": {"nearest_atoms_Å": {"Ge": [1.61, 2.11]}, "guest_off_its_site_Å": 0.85, "largest_move_of_a_host_atom_Å": 0.11, "the_cell's_moment_μB": 1, "moment_on_the_guest_μB": 0.03, "highest_filled_orbital": {"eV": 0.54, "percent_on_the_guest": 9}, "lowest_empty_orbital": {"eV": 1.49, "percent_on_the_guest": 9}}, "-1": {"nearest_atoms_Å": {"Ge": [1.55, 2.36]}, "guest_off_its_site_Å": 0.9, "largest_move_of_a_host_atom_Å": 0.48, "the_cell's_moment_μB": 0, "highest_filled_orbital": {"eV": 0.83, "percent_on_the_guest": 5}, "lowest_empty_orbital": {"eV": 2.51, "percent_on_the_guest": 0}}}}, "DD-RSH-CAM": {"moments_and_shares": "Hirshfeld's and Voronoi's, in our DFT code", "nearest_atoms_of_the_replaced_atom_Å": {"Ge": [2.36, 2.38]}, "by_charge": {"+1": {"nearest_atoms_Å": {"Ge": [1.53], "Se": [3.17]}, "guest_off_its_site_Å": 0.85, "largest_move_of_a_host_atom_Å": 0.95, "the_cell's_moment_μB": 0, "highest_filled_orbital": {"eV": -0.11, "percent_on_the_guest": 0}, "lowest_empty_orbital": {"eV": 2.16, "percent_on_the_guest": 2}}, "0": {"nearest_atoms_Å": {"Ge": [1.61, 2.11]}, "guest_off_its_site_Å": 0.85, "largest_move_of_a_host_atom_Å": 0.1, "the_cell's_moment_μB": 1, "moment_on_the_guest_μB": 0.03, "highest_filled_orbital": {"eV": 0.55, "percent_on_the_guest": 9}, "lowest_empty_orbital": {"eV": 1.65, "percent_on_the_guest": 9}}, "-1": {"nearest_atoms_Å": {"Ge": [1.55, 2.36]}, "guest_off_its_site_Å": 0.9, "largest_move_of_a_host_atom_Å": 0.48, "the_cell's_moment_μB": 0, "highest_filled_orbital": {"eV": 0.84, "percent_on_the_guest": 5}, "lowest_empty_orbital": {"eV": 2.67, "percent_on_the_guest": 0}}}}}, "structure": {"host": {"relaxed_in": "r²SCAN+rVV10", "relaxed_by": "our DFT code", "cell": {"a": 5.086, "b": 10.189, "c": 11.909}, "sites": [["Ge", "4c", 0.25, 0, 0.2344], ["Ge", "4d", 0.7054, 0.25, 0.25], ["As", "8e", 0.0785, 0.5855, 0.8689], ["Se", "8e", 0.0714, 0.6565, 0.3899]], "starting_structure": "a measured one from the Crystallography Open Database"}, "defect_in_r²SCAN+rVV10": {"supercell_vectors_Å": [[10.172, 0.0, 0.0], [0.0, 10.189, 0.0], [0.0, 0.0, 11.909]], "the_16_nearest_atoms_from_the_guest_by_charge_Å": {"+1": [["Ge", 0.54, -1.2, -0.82], ["Se", 1.32, -2.82, 0.72], ["Ge", -2.58, 1.44, -1.45], ["As", 2.28, -0.54, -2.46], ["As", -1.08, -2.25, -2.33], ["As", 2.12, 2.67, 0.31], ["Se", -0.65, 2.05, -2.69], ["Ge", 3.43, 1.07, -1.0], ["Ge", 0.38, 3.6, -1.2], ["Se", 2.04, 0.17, 3.31], ["As", -3.01, -0.75, -2.44], ["As", -2.92, 2.86, 0.59], ["Se", -2.97, 0.14, 3.27], ["Ge", -2.16, -3.91, -0.86], ["As", -0.36, 2.82, 3.57], ["Se", -1.14, -3.01, 3.34]], "0": [["Ge", -1.08, 0.89, -0.86], ["Ge", 1.23, -1.51, -0.61], ["Se", 0.33, 1.84, -2.53], ["As", -2.17, -0.77, -2.29], ["As", -0.38, -2.49, -2.22], ["As", -2.19, 2.56, 0.55], ["As", 2.9, -0.81, -2.31], ["Ge", 1.21, 3.48, -1.08], ["As", 2.88, 2.56, 0.49], ["Se", 2.12, -3.2, 0.79], ["Se", -2.2, 0.02, 3.37], ["Ge", 4.0, 0.92, -0.95], ["Ge", -3.85, -1.62, -0.7], ["Se", 2.76, -0.01, 3.34], ["As", -0.45, 4.34, 0.55], ["Se", -2.95, -3.19, 0.8]], "-1": [["Ge", -0.78, 0.75, -1.12], ["Ge", 1.78, -1.38, -0.73], ["As", -1.78, 2.53, 0.18], ["Se", 0.82, 1.54, -2.71], ["As", -1.69, -0.93, -2.65], ["Se", -1.75, -0.13, 2.99], ["As", 0.23, -2.51, -2.48], ["Ge", 1.7, 3.28, -1.38], ["Ge", -3.39, -1.83, -1.12], ["As", 0.87, 2.53, 3.23], ["As", 3.45, 2.39, 0.1], ["Se", -2.47, -3.39, 0.39], ["As", 0.05, 4.2, 0.21], ["Se", -4.28, -0.19, 0.34], ["Se", 2.66, -3.37, 0.37], ["Se", 0.09, -3.26, 2.99]]}}}, "notes": {"on all the methods": ["Charges from +1 to −1 were calculated, in a supercell of 48 atoms whose images lie 10.2 Å apart. There, at one mean-value k-point, away from Γ, VASP relaxed 52 defect structures with PBEsol, and then, with r²SCAN+rVV10, the best at each charge that the defect held. A relaxation stops, often at its first step in the second functional, once it is predicted to gain under 4 meV more in the first or 8 meV in the second (16 after its first step), and that gain is counted. One that runs out of steps may have up to 50 meV left. The size correction (after Kumagai and Oba) uses a static permittivity of 7.4 to 12.9 by axis. Of the structures in PBEsol, 36 began from random distortions, at charges of +1, 0 and −1. Where PBEsol left other forms near the best there, the lowest few were relaxed in r²SCAN+rVV10 too. Last, five in PBEsol began from the best structure of a nearby charge. That stage found no clearly lower state that is counted. Since the first supercell's size can decide between close structures, three more of them, at charges of +1 and −1, were relaxed in r²SCAN+rVV10 in a larger one too. No clearly lower state came of that.", "Only the nearest neighbours are listed, so longer bonds may be left out.", "Every value leaves out spin–orbit coupling, which in r²SCAN+rVV10 narrows the host's gap by 0.02 eV (1%).", "The host was relaxed with its symmetry kept. On a coarser k-mesh that both codes took, VASP's gap with the supercell's PAW files differs from our DFT code's in HSE06 by −0.019 eV (−0.8%), and in DD-RSH-CAM by −0.036 eV (−1.5%).", "DD-RSH-CAM's share of exact exchange comes from the electronic permittivity in r²SCAN, and wasn't made self-consistent. Fitted to the screening in the random-phase approximation on r²SCAN's bands, its inverse range is 1.19 Å⁻¹.", "The search can still miss a lower structure. In 91 settled defects of a random sample, twelve further random starting structures at each charge that they held lowered the least energy at some Fermi level by over 0.1 eV in 11, in r²SCAN's first supercell. The median of those falls was 0.4 eV (17% of the gap), and the largest 1.9 eV. Counting unstable charges too, 27 of 424 states fell by over 0.1 eV. This record's values include no such further random structures.", "To scale any error here, 0.1 eV is 4.4% of this crystal's gap in HSE06. The tests and other runs of ours that the methods' notes cite mostly used earlier builds of the programs."], "on r²SCAN+rVV10": ["Aligned by the mean electrostatic potential, HSE06's valence-band top lies 0.23 eV below r²SCAN+rVV10's, and its conduction-band bottom 0.24 eV above r²SCAN+rVV10's, whose gap is 1.80 eV with the supercell's settings. Unless it is said below, a deep level stays put while those edges move, so its depth changes by that edge's shift.", "With r²SCAN+rVV10, VASP also relaxed the states that are stable or nearly so in a larger supercell, of 96 atoms whose images lie 14.4 Å apart, and corrected them likewise. That changed their energies by −0.08 eV at +1, −0.09 eV at 0 and −0.05 eV at −1. The results include those changes, while the structures and the relaxation that follows a capture are the first cell's. Any other charge takes the change of the nearest one that was repeated. Counting from the valence-band top, the first cell alone gave (+1/0) at 0.98 eV; (0/−1) at 1.21 eV.", "At a charge of +1, it has 1 Ge at 1.55 Å, where Se had 2 Ge at 2.37 Å (of which 1 Ge is now 3.29 Å away), and lies 0.9 Å off the site, and one Ge atom has moved 0.9 Å away from the defect's site. At a charge of 0, with one unpaired electron and 50% of the atoms' spin on two Ge, it has 2 Ge at 1.65 to 2.04 Å, where Se had 2 Ge at 2.37 Å, and lies 0.8 Å off the site. At a charge of −1, it has 2 Ge at 1.56 to 2.37 Å, where Se had 2 Ge at 2.37 Å, and lies 0.9 Å off the site.", "Of that relaxation, 0.04 eV is the correction for the cell's size, mostly for the ions' polarisation beyond it. The motion and its forces are only those within the cell. By the forces that set off that motion, the phonons' mean energy is 37 meV. That makes the band 0.23 eV wide at half its height in the cold, and 0.29 eV at 300 K. The two states' parabolas cross 1.0 eV up, which is the classical barrier to capture without light. Any error in HSE06's gap passes into these energies. Stiff modes rule the phonons' mean energy, and far softer ones the atoms' motion, so that Huang–Rhys factor can't be trusted. In our tests of an earlier version of this method in GaN, emission peaks were 0.15 to 0.9 eV too low, or 4 to 26% of its gap.", "H₂ is taken as no richer than at 1000 K and 1 bar, and all else is at 0 K.", "The chemical potentials rest on energies at 0 K in r²SCAN+rVV10, by our DFT code, of the elements, the host and any competing phases, each relaxed within its symmetry and searched for lower magnetic states in small cells. Those phases were picked from lists of known and predicted crystals by earlier calculations and learned potentials' estimates, so one may have been missed. Unmeasured cells that seem to be only the host with a little of the guest weren't counted."], "on HSE06": ["Our DFT code then relaxed the perfect cell and three of the defect's structures in HSE06, on the same lattice but without dispersion forces. The perfect cell's atoms moved by up to 0.03 Å, which gained 0.04 eV, and the defect's structures were given the same moves beforehand. The valence-band top and the gap of 2.29 eV are HSE06's by our DFT code for the crystal's own cell, whose atoms were relaxed likewise, but on a k-mesh and with its symmetry kept. That widened the gap by 0.02 eV.", "At each structure's end our DFT code searched for a lower electronic state, with the net spin free. The atoms were held in that search, so it can miss a state that is lower only once they have moved. For the states that count it found none more than 0.03 eV lower.", "With r²SCAN+rVV10, VASP also relaxed the states that are stable or nearly so in a larger supercell, of 96 atoms whose images lie 14.4 Å apart, and corrected them likewise. That changed their energies by −0.08 eV at +1, −0.09 eV at 0 and −0.05 eV at −1. HSE06 wasn't run in that cell, and its energies at those charges are given the same changes. Any other charge takes the change of the nearest one that was repeated.", "As the Fermi level rises through the gap, the defect's charge goes from +1 to 0, then −1. (+1/0) lies 1.09 eV above the valence-band top and 1.20 eV below the conduction-band bottom. (0/−1) lies 1.29 eV above the valence-band top and 1.00 eV below the conduction-band bottom.", "At a charge of +1, it has 1 Ge at 1.53 Å, where Se had 2 Ge at 2.36 Å (of which 1 Ge is now 3.32 Å away), and lies 0.8 Å off the site, and one Ge atom has moved 1.0 Å away from the defect's site. At a charge of 0, with one unpaired electron and 33% of the atoms' spin on one Ge, it has 2 Ge at 1.61 to 2.11 Å, where Se had 2 Ge at 2.36 Å, and lies 0.8 Å off the site. At a charge of −1, it has 2 Ge at 1.55 to 2.36 Å, where Se had 2 Ge at 2.36 Å, and lies 0.9 Å off the site.", "The defect's own relaxation in HSE06 gained 0.02 eV at +1, 0.02 eV at 0 and 0.02 eV at −1.", "At a charge of +1 the defect can capture an electron from the conduction-band bottom, which frees 1.20 eV. The atoms then move, by 11.8 amu^½ Å in mass-weighted distance, and give 0.73 eV to phonons, so the emission peaks at 0.47 eV. Of that relaxation, 0.04 eV is the correction for the cell's size, mostly for the ions' polarisation beyond it. The motion and its forces are only those within the cell. Any error in HSE06's gap passes into these energies. So this capture's relaxation probably includes a step from one well to another, which one pair of parabolas doesn't describe, and no phonon energy, Huang–Rhys factor, barrier or width is given. With the atoms held, the captured electron's level lies near its band as the supercell's own run has that, which needn't be at the edge from which these energies count. So it may be mixed with that band's states, which would weaken the forces, and the phonons' energy, the Huang–Rhys factor and any emission's width aren't settled. This hybrid's light, as it's calculated here, wasn't checked against measurement.", "The charge 0 is stable by only 0.10 eV, which is within this method's error, so it may not be stable at all."], "on DD-RSH-CAM": ["Our DFT code then relaxed the perfect cell and three of the defect's structures in DD-RSH-CAM, on the same lattice but without dispersion forces. The perfect cell's atoms moved by up to 0.02 Å, which gained 0.03 eV, and the defect's structures were given the same moves beforehand. The valence-band top and the gap of 2.46 eV are DD-RSH-CAM's by our DFT code for the crystal's own cell, whose atoms were relaxed likewise, but on a k-mesh and with its symmetry kept. That widened the gap by 0.01 eV. DD-RSH-CAM's share of exact exchange falls from 100% at short range to 12% at long range, which is the inverse of the crystal's electronic permittivity, and is half way between at 0.4 Å.", "At each structure's end our DFT code searched for a lower electronic state, with the net spin free. The atoms were held in that search, so it can miss a state that is lower only once they have moved. For the states that count it found none more than 0.03 eV lower.", "With r²SCAN+rVV10, VASP also relaxed the states that are stable or nearly so in a larger supercell, of 96 atoms whose images lie 14.4 Å apart, and corrected them likewise. That changed their energies by −0.08 eV at +1, −0.09 eV at 0 and −0.05 eV at −1. DD-RSH-CAM wasn't run in that cell, and its energies at those charges are given the same changes. Any other charge takes the change of the nearest one that was repeated.", "As the Fermi level rises through the gap, the defect's charge goes from +1 to 0, then −1. (+1/0) lies 1.17 eV above the valence-band top and 1.29 eV below the conduction-band bottom. (0/−1) lies 1.38 eV above the valence-band top and 1.08 eV below the conduction-band bottom.", "At a charge of +1, it has 1 Ge at 1.53 Å, where Se had 2 Ge at 2.36 Å (of which 1 Ge is now 3.31 Å away), and lies 0.8 Å off the site, and one Ge atom has moved 1.0 Å away from the defect's site. At a charge of 0, with one unpaired electron and 33% of the atoms' spin on one Ge, it has 2 Ge at 1.61 to 2.11 Å, where Se had 2 Ge at 2.36 Å, and lies 0.8 Å off the site. At a charge of −1, it has 2 Ge at 1.55 to 2.36 Å, where Se had 2 Ge at 2.36 Å, and lies 0.9 Å off the site.", "The defect's own relaxation in DD-RSH-CAM gained 0.01 eV at +1, 0.02 eV at 0 and 0.01 eV at −1.", "At a charge of +1 the defect can capture an electron from the conduction-band bottom, which frees 1.29 eV. The atoms then move, by 11.8 amu^½ Å in mass-weighted distance, and give 0.73 eV to phonons, so the emission peaks at 0.56 eV. Of that relaxation, 0.04 eV is the correction for the cell's size, mostly for the ions' polarisation beyond it. The motion and its forces are only those within the cell. Any error in DD-RSH-CAM's gap passes into these energies. So this capture's relaxation probably includes a step from one well to another, which one pair of parabolas doesn't describe, and no phonon energy, Huang–Rhys factor, barrier or width is given. With the atoms held, the captured electron's level lies near its band as the supercell's own run has that, which needn't be at the edge from which these energies count. So it may be mixed with that band's states, which would weaken the forces, and the phonons' energy, the Huang–Rhys factor and any emission's width aren't settled. This hybrid's light, as it's calculated here, wasn't checked against measurement.", "The charge 0 is stable by only 0.10 eV, which is within this method's error, so it may not be stable at all."]}, "run_times": ["HSE06 single point, with a search for lower states, in our DFT code, 2 runs (48 atoms): 374 to 446 s each on 8 vCPUs (AMD EPYC).", "HSE06 relaxation, with a search for lower states, in our DFT code, 4 runs (48 atoms): 290 to 1,017 s each on 8 vCPUs (AMD EPYC, Intel Xeon).", "HSE06 band edges of the host in our DFT code, 2 runs (24 atoms): 61 to 111 s each on 16 vCPUs (AMD EPYC, Intel Xeon).", "HSE06 relaxation of the host's own cell in our DFT code (24 atoms): 262 s on 8 vCPUs (Intel Xeon).", "DD-RSH-CAM single point, with a search for lower states, in our DFT code, 2 runs (48 atoms): 402 to 935 s each on 8 vCPUs (AMD EPYC, Intel Xeon).", "DD-RSH-CAM relaxation, with a search for lower states, in our DFT code, 4 runs (48 atoms): 622 to 1,565 s each on 8 vCPUs (AMD EPYC, Intel Xeon).", "DD-RSH-CAM band edges of the host in our DFT code, 2 runs (24 atoms): 97 to 173 s each on 16 vCPUs (AMD EPYC).", "DD-RSH-CAM relaxation of the host's own cell in our DFT code (24 atoms): 362 s on 8 vCPUs (Intel Xeon).", "HSE06 single point of a reference in our DFT code, 2 runs (2 to 3 atoms): 5 to 26 s each on 8 vCPUs (AMD EPYC).", "r²SCAN+rVV10 single point, with a search for lower states, in our DFT code, 4 runs (48 atoms): 44 to 96 s each on 8 vCPUs (AMD EPYC).", "r²SCAN+rVV10 single point of a reference in our DFT code, 2 runs (2 to 3 atoms): 4 to 6 s each on 8 vCPUs (AMD EPYC, Intel Xeon).", "G₀W₀ of the host in our DFT code (24 atoms): 94 s on 16 vCPUs (AMD EPYC).", "G₀W₀ of a doped supercell in our DFT code, 2 runs (48 atoms): 175 to 185 s each on 16 vCPUs (Intel Xeon)."]}